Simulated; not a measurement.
{"formula": "CaHfSb2", "space_group": "R-3m", "property": "relaxed structure and formation energy", "method": {"name": "r²SCAN+rVV10", "program": "dft", "known_error": "On compounds with a large volume per atom in our tests, it missed measured formation enthalpies by 0.06 eV per atom and volumes by 1.7% on average. Its competing phases and elements may have used one too. Put on one zero, their energies agreed within 0.13 meV per atom in nine of ten, but about one magnetic run in fifty ended in another state."}, "notes": ["A learned potential took the relaxation's first steps, and DFT finished it. No distortion of lower symmetry was looked for, except any that an order of spins or orbitals brings, so the crystal may be unstable against one.", "The values with spin–orbit coupling rest on a further run, with no atom moved. All the others leave it out.", "The hull is built from a list of measured and predicted phases of these elements, in the same method. Most of those were relaxed by a learned potential and then loosely by DFT, which in a few left the potential's cell as it was.", "In our tests the cohesive energies of 22 transition metals missed by 0.4 eV per atom on average, and a compound carries its elements' errors in proportion.", "The states at the Fermi level are averaged over about 0.1 eV.", "The formation energy is relative to fcc Ca, hcp Hf and rhombohedral Sb.", "Our list of phases has no other structure of this formula, so none was compared."], "values": {"formation_energy_eV_per_atom": -0.911, "energy_above_hull_meV_per_atom": 0, "cohesive_energy_eV_per_atom": 4.53, "band_gap_eV": 0.0, "states_at_fermi_level_per_eV_per_atom": 0.18, "unenhanced_sommerfeld_coefficient_mJ_per_K2_per_mol_of_atoms": 0.42, "density_g_per_cm3": 6.95, "volume_Å3_per_atom": 27.59, "magnetic_order": "none", "formation_energy_with_spin_orbit_eV_per_atom": -0.915, "band_gap_with_spin_orbit_eV": 0.0, "states_at_fermi_level_with_spin_orbit_per_eV_per_atom": 0.18, "dimensions_of_bonding": 3, "is_polar": false, "nearest_neighbours_Å": {"Hf–Sb": 2.92, "Ca–Sb": 3.13}, "neighbours": {"Ca": "6 Sb at 3.13 Å [octahedron, angles 84 to 96°]", "Hf": "6 Sb at 2.92 Å [octahedron]", "Sb": "3 Hf at 2.92 Å and 3 Ca at 3.13 Å"}, "lowest_mixture_of_other_formulas": [{"formula": "Ca5Sb4", "space_group": "Cmce", "share_of_atoms": 0.45, "formation_energy_eV_per_atom": -1.19, "structure_is_by_analogy": true}, {"formula": "HfSb", "space_group": "Cmcm", "share_of_atoms": 0.375, "formation_energy_eV_per_atom": -0.651, "structure_is_from": "the Materials Project"}, {"formula": "Hf5Sb9", "space_group": "P4/n", "share_of_atoms": 0.175, "formation_energy_eV_per_atom": -0.523, "structure_is_from": "the Materials Project"}], "energy_above_that_mixture_meV_per_atom": -40}, "structure": {"cell": {"a": 4.191, "c": 21.771}, "sites": [["Ca", "3a", 0, 0, 0], ["Hf", "3b", 0, 0, 0.5], ["Sb", "6c", 0, 0, 0.2418]], "relaxed_in": "r²SCAN+rVV10", "before_relaxation": {"source": "a calculated one from the Alexandria database", "space_group": "R-3m", "cell": {"a": 4.209, "c": 22.003}, "sites": [["Ca", "3a", 0, 0, 0], ["Hf", "3b", 0, 0, 0.5], ["Sb", "6c", 0, 0, 0.2416]]}}, "notes_on_the_results": {"notes": ["The relaxed crystal is itself among the listed phases, one from Alexandria.", "No moments survive from a start with parallel spins.", "Its electrons could fill whole bands, but these overlap the next by at least 1.18 eV."]}, "run_times": {"relaxation_and_ground_state": ["The learned potential PET-MAD, first guess at the structure, which DFT may not use (4 atoms): 11 s on 4 vCPUs (AMD EPYC).", "r²SCAN+rVV10 single point, 3 runs (4 atoms): from 3 s (338 k-points, light settings) to 9 s (338 k-points, spin-polarised, light settings) on 4 vCPUs, summing to 16 s.", "r²SCAN+rVV10 relaxation, 2 runs (4 atoms, 4 steps): 8 s (392 k-points) and 24 s (2,048 k-points) on 4 vCPUs (AMD EPYC).", "r²SCAN+rVV10 single point with band energies (4 atoms, 500 k-points, bands at 213 k-points): 10 s on 4 vCPUs (AMD EPYC 9R45).", "r²SCAN+rVV10 single point with density of states (4 atoms, 1,372 k-points): 10 s on 4 vCPUs (AMD EPYC).", "r²SCAN+rVV10+SOC single point with density of states (4 atoms, 1,372 k-points): 13 s on 16 vCPUs (AMD EPYC).", "Together these used 8.7 vCPU-minutes."]}}